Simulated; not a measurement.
{"formula": "Rb2Cu2TiS4", "space_group": "P4_2/mcm", "property": "surface energy and band edges", "of": {"face": "(1 0 1)", "termination": "S, with S at 0.98 Å beneath it as cut"}, "method": {"name": "r²SCAN on a slab, with HSE06 for the band edges that are marked so", "program": "dft", "known_error": "In our tests on ten faces, ionisation energies were on average 0.4 eV off in HSE06 and 0.8 in r²SCAN, and up to 1.1 and 1.7 too low (MgO), and seven faces' affinities 0.3 and 0.4 eV off on average, and up to 0.9 and 1.2; the surface energy is untested."}, "notes": ["The band edges are the crystal's own, and leave out the face's states in the gap.", "The cut isn't flat, but goes round some atoms.", "The slab is bare and stoichiometric. A learned potential (PET-OMat) chose its cut and starting positions, from which r²SCAN relaxed it, with its middle held. A reconstruction may have been missed.", "The remaining notes are on the crystal's structure and ground state.", "r²SCAN puts Cu's and Ag's filled d levels too high, so such a compound's gap is typically 0.6 to 1.1 eV too narrow, and can close."], "values": {"surface_energy_J_per_m2": 0.61, "ionisation_energy_eV": 4.66, "electron_affinity_eV": 2.82, "ionisation_energy_hse06_eV": 5.22, "electron_affinity_hse06_eV": 2.59, "gap_at_face_eV": 0.39, "filled_surface_states_above_valence_top_eV": 0.69, "empty_surface_states_below_conduction_bottom_eV": 0.77, "tensile_surface_stress_averaged_over_directions_N_per_m": 0.0, "outer_atoms_move_out_from_slab_middle_A": {"S": -0.06}}, "structure": {"cell": {"a": 5.591, "c": 13.294}, "sites": [["Rb", "4i", 0.2611, 0.2611, 0], ["Cu", "4e", 0, 0.5, 0.25], ["Ti", "2b", 0, 0, 0.25], ["S", "8o", 0.2387, 0.2387, 0.3454]], "relaxed_in": "r²SCAN", "starting_structure": "a measured one from the Crystallography Open Database", "slab": {"atoms": 54, "thickness_A": 15.5, "surface_cell": {"a": 5.59, "b": 14.42, "gamma": 90.0}}}, "ground_state": {"method": "r²SCAN", "program": "dft", "energy_above_hull_meV_per_atom": 0, "magnetic_order": "none"}, "notes_on_the_results": {"notes": ["The cut breaks 14.9 Rb–S (3.47 Å) and 5.0 Cu–S (2.35 Å) bonds per nm², besides 2.5 Cu–Ti (2.80 Å) contacts, for the two new faces together."]}, "run_times": {"this_property": ["The learned potential PET-OMat, first guess at the structure, which DFT may not use (18 atoms): 9 s on 4 vCPUs (AMD EPYC).", "The learned potential PET-OMat, screening and relaxations of candidate slabs, 3 runs (at most 128 atoms): from 66 s (1 face) to 5.2 min (12 faces) on 16 vCPUs (AMD EPYC), summing to 7.9 min.", "r²SCAN relaxation in a fixed cell, 6 runs (cell with vacuum): from 14 s (18 atoms, 9 k-points, 4 steps) to 3.0 min (54 atoms, 8 k-points, 6 steps) on 16 vCPUs (Intel Xeon), summing to 8.1 min.", "r²SCAN single point, 5 runs: from 12 s (18 atoms, 9 k-points, cell with vacuum) to 34 s (36 atoms, 20 k-points) on 4 vCPUs (Intel Xeon), summing to 1.8 min.", "r²SCAN single point, 7 runs (cell with vacuum): from 20 s (36 atoms, 16 k-points) to 1.8 min (108 atoms, 4 k-points) on 16 vCPUs, summing to 4.9 min.", "r²SCAN single point with band energies, 3 runs (cell with vacuum): from 47 s (36 atoms, 16 k-points, bands at 24 k-points) to 4.2 min (108 atoms, 4 k-points, bands at 12 k-points) on 16 vCPUs (Intel Xeon), summing to 7.9 min.", "r²SCAN single point with band energies, 2 runs (18 atoms, bands at 1 k-point): 10 s (16 k-points) and 14 s (32 k-points) on 4 vCPUs (Intel Xeon).", "HSE06 single point with band energies (18 atoms, 32 k-points, bands at 1 k-point): 27 s on 16 vCPUs (AMD EPYC).", "HSE06 single point, 3 runs (cell with vacuum): from 21 s (18 atoms, 9 k-points) to 5.2 min (72 atoms, 2 k-points) on 16 vCPUs (Intel Xeon), summing to 10 min.", "Together these used 11 vCPU-hours.", "These runs were for 3 cuts of its faces together."]}}